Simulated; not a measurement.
{"formula": "LiCa2ScTe4", "space_group": "P2/m", "property": "relaxed structure and formation energy", "method": {"name": "r²SCAN+rVV10", "program": "dft"}, "notes": ["A learned potential took the relaxation's first steps, and DFT finished it. No distortion of lower symmetry was looked for, except any that an order of spins or orbitals brings, so the crystal may be unstable against one.", "The values with spin–orbit coupling rest on a further run, with no atom moved. All the others leave it out.", "The hull is built from a list of measured and predicted phases of these elements, in the same method. Most of those were relaxed by a learned potential and then loosely by DFT, which in a few left the potential's cell as it was.", "In our tests the cohesive energies of 22 transition metals missed by 0.4 eV per atom on average, and a compound carries its elements' errors in proportion.", "A label such as Ca1 counts that element's sites, in the structure's order.", "The formation energy is relative to bcc Li, fcc Ca, hcp Sc (ferromagnetic in r²SCAN+rVV10, unlike the real metal; the moments lower that metal by about 40 meV per Sc atom) and trigonal Te.", "Our list of phases has no other structure of this formula, so none was compared.", "Without spin–orbit coupling, a narrow gap in r²SCAN+rVV10 of a compound of Sb, Te, Hg or Tl can be too wide as well as too narrow.", "With spin–orbit coupling a gap in r²SCAN+rVV10 is usually too narrow, so it needn't be nearer the real one than the gap without."], "structure": {"cell": {"a": 7.463, "b": 4.329, "c": 7.487, "beta": 108.74}, "sites": [["Li", "1a", 0, 0, 0], ["Ca", "1e", 0.5, 0.5, 0], ["Ca", "1g", 0.5, 0, 0.5], ["Sc", "1f", 0, 0.5, 0.5], ["Te", "2m", 0.2285, 0, 0.7408], ["Te", "2n", 0.2319, 0.5, 0.2506]], "relaxed_in": "r²SCAN+rVV10", "before_relaxation": {"source": "a calculated one from the Alexandria database", "space_group": "P2/m", "cell": {"a": 7.507, "b": 4.358, "c": 7.537, "beta": 108.72}, "sites": [["Li", "1a", 0, 0, 0], ["Ca", "1e", 0.5, 0.5, 0], ["Ca", "1g", 0.5, 0, 0.5], ["Sc", "1f", 0, 0.5, 0.5], ["Te", "2m", 0.2274, 0, 0.7407], ["Te", "2n", 0.2308, 0.5, 0.2502]]}}, "values": {"formation_energy_eV_per_atom": -1.602, "energy_above_hull_meV_per_atom": 59, "cohesive_energy_eV_per_atom": 4.14, "band_gap_eV": 0.73, "gap_is_direct": true, "least_direct_gap_eV": 0.73, "density_g_per_cm3": 4.66, "volume_Å3_per_atom": 28.63, "magnetic_order": "none", "formation_energy_with_spin_orbit_eV_per_atom": -1.593, "band_gap_with_spin_orbit_eV": 0.46, "least_direct_gap_with_spin_orbit_eV": 0.46, "dimensions_of_bonding": 3, "is_polar": false, "nearest_neighbours_Å": {"Sc–Te": 2.93, "Li–Te": 2.97, "Ca–Te": 3.12}, "neighbours": {"Li": "6 Te (2 at 2.97 and 4 at 3.02 Å) [LiTe₆ octahedron, angles 86 to 94°]", "Ca1": "6 Te (2 at 3.15 and 4 at 3.17 Å) [CaTe₆ octahedron, angles 86 to 94°]", "Ca2": "6 Te (2 at 3.12 and 4 at 3.13 Å) [CaTe₆ octahedron, angles 86 to 94°]", "Sc": "6 Te (2 at 2.93 and 4 at 2.98 Å) [ScTe₆ octahedron, angles 87 to 93°]", "Te1": "1 Li at 2.97 Å, 2 Sc at 2.98 Å and 3 Ca (1 at 3.12 and 2 at 3.17 Å)", "Te2": "1 Sc at 2.93 Å, 2 Li at 3.02 Å and 3 Ca (2 at 3.13 and 1 at 3.15 Å)"}, "lowest_mixture_of_other_formulas": [{"formula": "CaTe", "space_group": "Fm-3m", "share_of_atoms": 0.5, "formation_energy_eV_per_atom": -1.927, "structure_is_from": "the Materials Project"}, {"formula": "LiScTe2", "space_group": "P-3m1", "share_of_atoms": 0.5, "formation_energy_eV_per_atom": -1.395, "structure_is_from": "OQMD"}], "energy_above_that_mixture_meV_per_atom": 59}, "notes_on_the_results": {"notes": ["Through its 6 Te, Li shares edges with 2 Li, 6 Ca and 4 Sc, and corners with 6 Ca. Through its 6 Te, Ca1 shares edges with 4 Li, 6 Ca and 2 Sc, and corners with 6 Sc. Through its 6 Te, Ca2 shares edges with 2 Li, 6 Ca and 4 Sc, and corners with 6 Li. Through its 6 Te, Sc shares edges with 4 Li, 6 Ca and 2 Sc, and corners with 6 Ca.", "No moments survive from a start with parallel spins.", "The band gap is direct, at Γ."], "on_the_method": {"known_error": "On compounds with a large volume per atom in our tests, it missed measured formation enthalpies by 0.06 eV per atom and volumes by 1.7% on average. Its competing phases and elements may have used any of our builds. Put on one zero, their energies agreed within 0.13 meV per atom in nine of ten, but about one magnetic run in fifty ended in another state."}}, "run_times": {"relaxation_and_ground_state": ["The learned potential PET-MAD, first guess at the structure, which DFT may not use (8 atoms): 14 s on 4 vCPUs (AMD EPYC).", "r²SCAN+rVV10 single point, 3 runs (8 atoms): from 7 s (54 k-points) to 14 s (168 k-points) on 4 vCPUs (Intel Xeon), summing to 33 s.", "r²SCAN+rVV10 single point (8 atoms, 256 k-points): 8 s on 16 vCPUs (Intel Xeon).", "r²SCAN+rVV10 relaxation (8 atoms, 80 k-points, 5 steps): 15 s on 16 vCPUs (Intel Xeon).", "r²SCAN+rVV10 single point with band energies (8 atoms, 120 k-points, bands at 180 k-points): 18 s on 16 vCPUs (Intel Xeon).", "r²SCAN+rVV10 single point with band energies (8 atoms, 120 k-points, bands at 5 k-points): 11 s on 4 vCPUs (Intel Xeon).", "r²SCAN+rVV10+SOC single point with band energies, 2 runs (8 atoms, 54 k-points): 15 s (bands at 12 k-points) and 26 s (with a search for the band edges over many further k-points) on 16 vCPUs (Intel Xeon).", "Together these used 26 vCPU-minutes."]}}